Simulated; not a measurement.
{"material": "Ni₃In with Ag on 7 of 18 Ni sites and Al on 2 of 6 In sites", "family": "alloyed compounds of solder joints and wire bonds", "design": {"compound": "Ni3In", "pad_additive": "Ag", "pad_percent": 40, "solder_additive": "Al", "solder_percent": 30}, "formula": "Ni11Ag7In4Al2", "started_from": "a structure of the plain compound from a list of calculated crystals, which a learned potential may have relaxed", "space_group_of_that_start": "P6_3/mmc", "method": "r²SCAN, at 0 K, with the cell and atoms relaxed and without spin–orbit coupling", "check_against_measurements": {"summary": "For plain compounds the change of volume passed its check against diffraction, where differences between two missed by 1.6 percentage points (root mean square, 106 crystals), or 2.1 for those of Fe and Co (19). So did an additive's effect on it in alloys without Fe or Co, missing by 0.8 in 10 series. The heat was compared with calorimetry on 52 crystals, and on 11 additions, whose effects it missed by 3.7 kJ for each mole of atoms, against a bar of 2.5, and the energy above rivals is unchecked.", "properties": {"change of volume": {"bar": "missed, with an error in an additive's effect of 1.01 percentage points in alloys with Fe or Co, the only ones that missed, against a bar of 1 and 1.7 for predicting no change", "least_change_taken_as_resolved": "2.2 percentage points"}, "heat of reaction": {"bar": "missed, with an error in a change of 11 kJ for each mole of atoms, against a bar of 8 and 27 for predicting no change", "least_change_taken_as_resolved": "11.1 kJ/mol of atoms"}}}, "warnings": "The compound is in the lowest of the ordered structures that were tried, which isn't always the one that is known, and it may form only when hot or under pressure. Most measured compounds of Cu, Ni, Fe and Co give out more heat than is calculated, so a positive heat needn't mean that one doesn't form. The rivals are the elements and a list of binary compounds, calculated in the same way, with no solid solutions or ternary compounds. Phonons aren't tested.", "volume_change_on_forming_from_the_solid_elements_percent": -8.44, "heat_of_formation_kJ_per_mole_of_atoms": -2.74, "energy_above_its_rivals_kJ_per_mole_of_atoms": 18.06, "rivals_lowest_mixture_by_shares_of_the_atoms": {"Ni": 0.042, "Ag": 0.292, "Ni3Al": 0.333, "NiIn": 0.333}, "largest_move_of_an_atom_on_relaxing_angstrom": 0.31, "largest_strain_of_the_cells_shape_percent": 2.9, "passes_the_test_of_stability": false, "test_of_stability": "On relaxing, no atom moves by over 0.6 Å and the cell's shape strains by at most 12%. The crystal also lies at most 5 kJ for each mole of atoms above its rivals, or, if the compound without additives already lies above its own rivals, at most 5 kJ more than that.", "volume_cubic_angstrom_per_atom": 14.253, "density_g_per_cm3": 9.291, "structure_before_relaxing": {"cell_angstrom": [[7.0228, 0.0, 0.0], [0.5475, 7.0014, 0.0], [0.5475, 0.5063, 6.983]], "symbols": ["Al", "Al", "Ag", "Ni", "Ni", "Ag", "Ni", "Ni", "In", "In", "Ni", "Ag", "Ni", "Ag", "Ni", "Ag", "In", "In", "Ni", "Ni", "Ag", "Ni", "Ag", "Ni"], "fractional_positions": [[0.58333, 0.91667, 0.25], [0.75, 0.41667, 0.08333], [0.7401, 0.58333, 0.42656], [0.91667, 0.7599, 0.07344], [0.09323, 0.40677, 0.25], [0.59323, 0.75, 0.90677], [0.41667, 0.57344, 0.2599], [0.2401, 0.92656, 0.08333], [0.25, 0.58333, 0.91667], [0.41667, 0.08333, 0.75], [0.40677, 0.25, 0.09323], [0.58333, 0.42656, 0.7401], [0.7599, 0.07344, 0.91667], [0.2599, 0.41667, 0.57344], [0.08333, 0.2401, 0.92656], [0.90677, 0.59323, 0.75], [0.91667, 0.25, 0.58333], [0.08333, 0.75, 0.41667], [0.07344, 0.91667, 0.7599], [0.25, 0.09323, 0.40677], [0.42656, 0.7401, 0.58333], [0.92656, 0.08333, 0.2401], [0.75, 0.90677, 0.59323], [0.57344, 0.2599, 0.41667]]}, "structure_after_relaxing": {"cell_angstrom": [[7.0085, 0.1367, 0.0947], [0.6839, 7.0798, 0.0286], [0.6498, 0.5424, 6.9174]], "symbols": ["Al", "Al", "Ag", "Ni", "Ni", "Ag", "Ni", "Ni", "In", "In", "Ni", "Ag", "Ni", "Ag", "Ni", "Ag", "In", "In", "Ni", "Ni", "Ag", "Ni", "Ag", "Ni"], "fractional_positions": [[0.58365, 0.95832, 0.23357], [0.74918, 0.3742, 0.09718], [0.75091, 0.58073, 0.3898], [0.91117, 0.78825, 0.08122], [0.08152, 0.38707, 0.24095], [0.58594, 0.75137, 0.94516], [0.42931, 0.5528, 0.2436], [0.2434, 0.9446, 0.08608], [0.23336, 0.58958, 0.95226], [0.39937, 0.0886, 0.76223], [0.40819, 0.24868, 0.09619], [0.58634, 0.41177, 0.75715], [0.75904, 0.08464, 0.92779], [0.25706, 0.41397, 0.56174], [0.06931, 0.24141, 0.9345], [0.91978, 0.58435, 0.76177], [0.93134, 0.22962, 0.57827], [0.095, 0.76026, 0.385], [0.07758, 0.92297, 0.77548], [0.26234, 0.085, 0.39575], [0.41315, 0.75471, 0.57459], [0.91945, 0.08667, 0.23784], [0.74938, 0.91683, 0.5822], [0.58424, 0.24361, 0.39968]]}, "additives_sites": "One ordered arrangement, the lowest that the learned potential PET-MAD found on relaxing candidates. It also gave the starting volume.", "run_times": ["search of arrangements with the learned potential PET-MAD (24 atoms): 127 s on 16 vCPUs (Intel Xeon).", "r²SCAN relaxation of the cell (24 atoms): 4,373 s on 16 vCPUs (AMD EPYC).", "r²SCAN relaxation of the cell (24 atoms): 734 s on 60 vCPUs (Intel Xeon).", "r²SCAN bands in the DFT code (24 atoms): 65 s on 60 vCPUs (AMD EPYC)."]}